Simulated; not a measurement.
{"formula": "CaCrF5", "space_group": "P2_1/c", "property": "Bader charges", "method": {"name": "r²SCAN+U (U = 1 eV on Cr), with Bader's analysis of the density", "program": "our DFT code", "known_error": "In our tests on over 100 crystals, our DFT code's and VASP's mean charges of an element differed by 0.01 e in the median, and by about 0.3 e at most, in perchlorates, where our DFT code's match a calculation with all the electrons."}, "notes": ["A Bader charge is not an oxidation state: in a salt it's usually smaller, and in an alloy it also counts how the atoms share the space.", "Our own script averages the atoms' charges, and gives any maximum of the density on a bond between two like atoms of a non-metal or metalloid to those atoms.", "The remaining notes are on the crystal's structure and ground state.", "In our tests on five chlorides and bromides, the gap in r²SCAN with a U was up to 1.5 eV too narrow. We have tested no fluoride, whose gap may be several eV too narrow.", "r²SCAN+U can choose the wrong magnetic order, or give one to a crystal that really has none."], "caution": "The crystal's structure or ground state is in some doubt; see the notes after the results.", "structure": {"cell": {"a": 5.44, "b": 10.102, "c": 7.498, "beta": 109.72}, "sites": [["Ca", "4e", 0.0312, 0.0204, 0.2551], ["Cr", "4e", 0.3919, 0.2459, 0.5996], ["F", "4e", 0.105, 0.122, 0.5556], ["F", "4e", 0.1466, 0.1123, 0.004], ["F", "4e", 0.3266, 0.6399, 0.362], ["F", "4e", 0.3617, 0.2007, 0.3412], ["F", "4e", 0.3844, 0.603, 0.8074]], "relaxed_in": "r²SCAN+U (U = 1 eV on Cr)", "starting_structure": "a calculated one from the Alexandria database"}, "values": {"mean_charges_e": {"Ca": 1.71, "Cr": 2.08, "F": -0.76}, "mean_basin_volumes_Å3": {"Ca": 11.7, "Cr": 7.5, "F": 15.5}}, "ground_state": {"method": "r²SCAN+U", "program": "our DFT code", "energy_above_hull_meV_per_atom": 9, "magnetic_order": "ferromagnetic", "kind_of_order_is_decided_in_this_method": false}, "notes_on_the_results": {"notes": ["The remaining notes are on the crystal's structure and ground state.", "The magnetic order is undecided, since the lowest states are too close to rank with confidence.", "The gap depends on the order: in r²SCAN+U and on the same k-points, another state, with opposed spins and no net moment, has a gap that is 0.46 eV wider."]}, "run_times": {"this_property": ["Our DFT code, r²SCAN+U single point with Bader charges (28 atoms, 108 k-points, spin-polarised): 43 s on 16 vCPUs (AMD EPYC)."]}}